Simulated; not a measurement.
{"formula": "W7MoSe16", "space_group": "P-6m2", "property": "point defect", "of": {"defect": "Nb on Mo's site"}, "method": {"name": "r²SCAN+rVV10 supercell at one k-point, searched from several starting structures in PBEsol, corrected for its size, and set against HSE06's band edges", "program": "VASP 6.6.1, with our DFT code for the band edges and the permittivity, and pydefect 0.10.1 for the correction", "known_error": "Twenty-four acceptors' levels were 0.26 eV from measured ones on average, and mostly too deep; formation energies were 0.5 eV off for Schottky and Frenkel pairs, nearly all in halides, and a like calculation of neutral oxygen vacancies was 0.8 eV off."}, "notes": ["Charges from +1 to −1 were calculated, in a supercell of 72 atoms whose images lie 11.4 Å apart. There, at one mean-value k-point, away from Γ, VASP relaxed seven defect structures with PBEsol, and then, with r²SCAN+rVV10, the best at each charge that the defect held. A relaxation stops, often at its first step in the second functional, once it is predicted to gain under 4 meV more in the first or 8 meV in the second, and that gain is counted. One that runs out of steps may have up to 50 meV left. The size correction (after Kumagai and Oba) uses a static permittivity of 6.4 to 14.8 by axis.", "Where Nb has a partly filled d or f shell, its levels are less sure, since r²SCAN misplaces such a shell.", "Only the nearest neighbours are listed, so longer bonds may be left out."], "caution": "The crystal's structure or ground state is in some doubt; see the notes after the results.", "values": {"host_band_gap_eV": 1.48, "stable_charges": [0, -1], "transition_levels": [{"charges": "0/-1", "above_valence_band_eV": 0.09, "below_conduction_band_eV": 1.39, "kind": "shallow acceptor"}], "formation_energy_with_fermi_level_at_valence_band_top_eV": {"0": 0.36, "-1": 0.45}, "formation_energy_with_fermi_level_in_mid_gap_eV": -0.29, "growth_for_these_energies": {"favours_the_defect": "most", "chemical_potentials_from_elements_at_0_K_eV": {"Nb": -1.6, "Mo": -0.85}, "in_equilibrium_with": ["solid WSe₂ from the Materials Project", "solid NbSe₂ from the Materials Project"]}}, "structure": {"cell": {"a": 6.602, "c": 13.143}, "sites": [["W", "1a", 0, 0, 0], ["W", "3j", 0.5, 0.5, 0], ["W", "3k", 0.8327, 0.1673, 0.5], ["Mo", "1d", "1/3", "2/3", 0.5], ["Se", "2g", 0, 0, 0.3737], ["Se", "2h", "1/3", "2/3", 0.1267], ["Se", "6n", 0.5001, 0.4999, 0.3734], ["Se", "6n", 0.8333, 0.1667, 0.1267]], "relaxed_in": "r²SCAN+rVV10", "starting_structure": "an ordered model of a disordered alloy, made by putting other elements into a structure from the Materials Project or the Crystallography Open Database and relaxing it with the learned potential PET-OMat"}, "ground_state": {"method": "r²SCAN+rVV10", "program": "our DFT code", "energy_above_hull_meV_per_atom": 0, "magnetic_order": "none"}, "notes_on_the_results": {"notes": ["Aligned by the mean electrostatic potential, HSE06's valence-band top lies 0.19 eV below r²SCAN+rVV10's, and its conduction-band bottom 0.20 eV above r²SCAN+rVV10's, whose gap is 1.09 eV with the supercell's settings. These values leave out spin–orbit coupling, which narrows the ground state's gap by 0.07 eV. Unless it is said below, a deep level stays put while those edges move, so its depth changes by that edge's shift.", "The level (0/−1) is shallow: no deeper state of its hole was found by a search that began in PBEsol, and a hydrogen-like model with a calculated band mass of 0.86 free-electron masses binds it by roughly 0.093 eV.", "At a charge of −1, it has 6 Se at 2.58 Å, where Mo had 6 Se at 2.53 Å.", "With the Fermi level less than 1.03 eV below the conduction-band bottom its energy is below zero, so it would form until it had pushed the Fermi level back.", "The remaining notes are on the crystal's structure and ground state.", "At its size, the gap in r²SCAN+rVV10 is typically 20 to 40% too narrow, by our tests, and can be under half the real one."]}, "run_times": {"this_property": ["Our DFT code, r²SCAN single point, 2 runs (24 atoms): 18 s (32 k-points) and 41 s (108 k-points) on 4 vCPUs (AMD EPYC 9R45).", "Our DFT code, r²SCAN single point with band energies (24 atoms, 32 k-points, bands at 40 k-points): 27 s on 16 vCPUs (AMD EPYC).", "Our DFT code, r²SCAN single point with band energies, 3 runs (24 atoms): from 33 s (32 k-points, bands at 8 k-points) to 36 s (75 k-points, bands at 4 k-points) on 4 vCPUs (AMD EPYC), summing to 1.7 min.", "Our DFT code, HSE06 single point with band energies (24 atoms, 32 k-points, bands at 2 k-points): 2.4 min on 32 vCPUs (AMD EPYC).", "Our DFT code, r²SCAN DFPT Γ-point phonons, permittivity and Born charges with their ground state (24 atoms, 75 k-points, further k-points of its own for the field's response): 4.9 min on 16 vCPUs (AMD EPYC).", "pydefect, finite-size charge corrections, 6 runs: 2 to 3 s each on 4 vCPUs (AMD EPYC), summing to 16 s.", "Its runs, timed or not, include those on the perfect crystal, and any on an element, but not those behind its hull of competing phases."]}}